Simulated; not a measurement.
{"series": "Loss of Me from NbMeZ4 as a radical, in the gas", "what_changes": "the ligand Z, which stays", "about": "These values are gathered from the members' own records, and the series may have further members that aren't given here. A pair of members is compared in the methods that have both. The methods disagree on it if two put it in opposite orders, each by more than any stated margin, and it's otherwise too close to tell if one is within that margin. Signs are counted likewise. A percentage is null where the mean size is within the margin. Agreement between methods doesn't show that they're right.", "quantities": [{"quantity": "the reaction's enthalpy at 298 K, in kJ/mol", "methods_and_checks": ["Single points, in Gaussian bases, on PBE0-D3(BJ) structures, with shared vibrational and spin–orbit terms. CCSD(T) is in a triple-zeta basis, with MP2's correction to quadruple zeta. A member may never have been made. The check that follows covers only the members that are marked as within it. On 30 measured transition metals' bond enthalpies (nearly all to F, Cl or methyl, and none of them to Zr or Hf), ωB97M-V is off by a mean of 18 kJ/mol (4.8%), and passes the marks that were set beforehand."], "members": [{"member": "NbMe5 (Z = Me)", "ωB97M-V": 187.3, "PBE0-D3(BJ)": 186.3, "r²SCAN-D4": 185.2, "ωB97M(2)": 198.4, "CCSD(T)": 198.4}, {"member": "NbMeF4 (Z = F)", "ωB97M-V": 227.3, "PBE0-D3(BJ)": 225.9, "r²SCAN-D4": 229.8, "ωB97M(2)": 233.7, "CCSD(T)": 231.8}, {"member": "NbMeCl4 (Z = Cl)", "ωB97M-V": 155.5, "PBE0-D3(BJ)": 159.9, "r²SCAN-D4": 161.2, "ωB97M(2)": 167.9, "CCSD(T)": 166.1}], "agreement": {"margin": 4.0, "all methods": {"on_each_member's_sign": {"agree": 3, "disagree": 0}, "on_each_pair's_order": {"agree": 3, "disagree": 0}}, "PBE0-D3(BJ) against ωB97M-V": {"on_each_member's_sign": {"agree": 3, "disagree": 0}, "on_each_pair's_order": {"agree": 3, "disagree": 0}, "mean_difference": 0.667, "mean_absolute_difference_as_percent_of_the_mean_size": 1.2, "mean_absolute_difference_in_changes_between_members_as_percent_of_their_mean_size": 8.1}, "r²SCAN-D4 against ωB97M-V": {"on_each_member's_sign": {"agree": 3, "disagree": 0}, "on_each_pair's_order": {"agree": 3, "disagree": 0}, "mean_difference": 2.03, "mean_absolute_difference_as_percent_of_the_mean_size": 1.8, "mean_absolute_difference_in_changes_between_members_as_percent_of_their_mean_size": 10.9}, "ωB97M(2) against ωB97M-V": {"on_each_member's_sign": {"agree": 3, "disagree": 0}, "on_each_pair's_order": {"agree": 3, "disagree": 0}, "mean_difference": 9.97, "mean_absolute_difference_as_percent_of_the_mean_size": 5.2, "mean_absolute_difference_in_changes_between_members_as_percent_of_their_mean_size": 8.4}, "CCSD(T) against ωB97M-V": {"on_each_member's_sign": {"agree": 3, "disagree": 0}, "on_each_pair's_order": {"agree": 3, "disagree": 0}, "mean_difference": 8.73, "mean_absolute_difference_as_percent_of_the_mean_size": 4.6, "mean_absolute_difference_in_changes_between_members_as_percent_of_their_mean_size": 9.2}}}, {"quantity": "the length of the bond that breaks, in Å", "methods_and_checks": ["Relaxed in PBE0-D3(BJ), in the DFT code. On 33 measured gas-phase bond lengths, PBE0-D3(BJ) is off by a mean of 0.009 Å (0.5%), and passes the marks that were set beforehand."], "members": [{"member": "NbMe5 (Z = Me)", "PBE0-D3(BJ)": 2.163}, {"member": "NbMeF4 (Z = F)", "PBE0-D3(BJ)": 2.125}, {"member": "NbMeCl4 (Z = Cl)", "PBE0-D3(BJ)": 2.145}]}]}